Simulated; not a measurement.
{"formula": "C26H36Cd2N2Se6", "space_group": "P-1", "property": "band gap", "method": {"name": "HSE06, without phonons or spin–orbit coupling, but for the values that name the coupling", "program": "dft", "known_error": "In our tests on 150 semiconductors to which it gave 1 to 4 eV, HSE06 missed the measured gap by 0.3 eV on average, and was up to about 1 eV too narrow in ionic ones."}, "notes": ["HSE06's band edges were sought on its k-mesh, at points where the ground state's bands lie at or near their edges, and where its own levels pointed to a narrower gap. So a place that symmetry doesn't fix is usually taken from those bands, and is only rough.", "Coordinates of k are in the reciprocal axes of the conventional cell."], "caution": "The crystal's structure or ground state is in some doubt; see the notes after the results.", "values": {"band_gap_eV": 3.4, "gap_type": "indirect", "valence_top_at": "Γ", "conduction_bottom_at": "near k = (0.38, −0.25, 0.13)", "least_direct_gap_eV": 3.45, "least_direct_gap_at": "zone-boundary point k = (−0.5, 0.5, 0.5)", "band_gap_with_spin_orbit_eV": 3.39}, "structure": {"cell": {"a": 8.774, "b": 9.67, "c": 11.556, "alpha": 100.28, "beta": 111.66, "gamma": 107.64}, "sites": [["N", "2i", 0.1889, 0.0177, 0.3044], ["H", "2i", 0.0153, 0.7923, 0.2684], ["H", "2i", -0.101, 0.8906, 0.5647], ["H", "2i", 0.0118, 0.917, 0.1015], ["H", "2i", 0.0704, 0.9956, 0.7301], ["H", "2i", 0.083, 0.3669, 0.1616], ["H", "2i", 0.1877, 0.1017, 0.1478], ["H", "2i", 0.0931, 0.193, 0.3096], ["H", "2i", 0.1319, 0.5185, 0.8446], ["H", "2i", 0.2429, 0.8204, 0.3104], ["H", "2i", 0.237, 0.9353, 0.1453], ["H", "2i", 0.1834, -0.1085, 0.4352], ["H", "2i", 0.2065, 0.513, 0.3902], ["H", "2i", 0.3411, 0.822, 0.7702], ["H", "2i", 0.3852, 0.7196, 0.9522], ["H", "2i", 0.4014, 0.2336, 0.3704], ["H", "2i", 0.4646, 0.0738, 0.3692], ["H", "2i", 0.4047, 0.1442, 0.4933], ["H", "2i", 0.4065, 0.5498, 0.2881], ["Cd", "2i", 0.3898, 0.3829, 0.8298], ["C", "2i", 0.1532, -0.0092, 0.1637], ["C", "2i", 0.0471, 0.4254, 0.0905], ["C", "2i", 0.0749, 0.5096, 0.9132], ["C", "2i", 0.0685, 0.0857, 0.3313], ["C", "2i", 0.1241, 0.4351, 0.0044], ["C", "2i", 0.1553, 0.8688, 0.332], ["C", "2i", 0.3799, 0.1258, 0.3912], ["C", "2i", 0.3349, 0.506, 0.4387], ["C", "2i", 0.3816, 0.4777, 0.559], ["C", "2i", 0.4111, 0.9016, 0.8704], ["C", "2i", 0.437, 0.843, 0.9742], ["C", "2i", 0.4502, 0.5275, 0.381], ["C", "2i", 0.474, 0.0602, 0.895], ["Se", "2i", 0.2132, 0.451, 0.63], ["Se", "2i", 0.2969, 0.3474, 0.021], ["Se", "2i", 0.4435, 0.1394, 0.7509]], "relaxed_in": "r²SCAN+rVV10", "starting_structure": "a measured one from the Crystallography Open Database"}, "ground_state": {"method": "r²SCAN+rVV10", "program": "dft", "energy_above_hull_meV_per_atom": 161, "band_gap_eV": 2.75, "magnetic_order": "none"}, "notes_on_the_results": {"notes": ["The gap with spin–orbit coupling is HSE06's, less the 0.01 eV that the coupling takes from the gap in r²SCAN on this structure.", "The remaining notes are on the crystal's structure and ground state.", "The crystal's relaxation moved far from the starting structure.", "Its volume ends 8% smaller than in the measured structure from which it began."]}, "run_times": {"this_property": ["HSE06 single point with band energies (72 atoms, 12 k-points, bands at 9 k-points): 58 s on 32 vCPUs (AMD EPYC).", "r²SCAN single point, 2 runs (72 atoms): 10 s (12 k-points) and 29 s (60 k-points) on 16 vCPUs (AMD EPYC).", "r²SCAN single point with band energies, 3 runs (72 atoms, 12 k-points): from 17 s (bands at 15 k-points) to 45 s (bands at 95 k-points) on 16 vCPUs (AMD EPYC), summing to 93 s.", "r²SCAN+SOC single point with band energies (72 atoms, 12 k-points, with a search for the band edges over many further k-points): 43 s on 16 vCPUs (AMD EPYC).", "Together these used 78 vCPU-minutes.", "Of these, the runs added for a study of the band edges with spin–orbit coupling (methods run: r²SCAN, r²SCAN+SOC) used 47 vCPU-minutes.", "A calculation may also rest on runs that weren't added for it."]}}